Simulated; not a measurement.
{"property": "adsorption energy", "adsorbate": "NH", "adsorbate_name": "imidogen", "adsorbate_formula": "HN", "surface": "bare α-Al₂O₃(0001)", "series": ["Adsorption of NHx on bare α-Al₂O₃(0001), changing the number of H", "Adsorption of NH on bare oxides, changing the oxide", "Adsorption of NH on α-Al₂O₃(0001), changing how the surface is ended"], "definition": "The energy of the slab with one adsorbate, less those of the relaxed clean slab and the free adsorbate, so that a negative one means binding. It has no zero-point, thermal or spin–orbit term.", "method": "Plane-wave PAW DFT, with a dipole correction and Gaussian smearing of 0.01 eV, extrapolated to none. r²SCAN+rVV10 relaxed the slabs at a cutoff of 570 eV with the Γ point. rev-vdW-DF2, RPBE-D3, HSE06-D3 and ωB97M-V are self-consistent single points on those structures, at 510 eV (570 for ωB97M-V). D3 is the dftd3 library's, with zero damping for RPBE and Becke–Johnson damping for HSE06. The free adsorbate is in a box, at Γ. The DFT code's cutoffs are the middle of a smooth edge, and its single points have its search for lower electronic states. The slab's runs have no spin, and that with the adsorbate was tested for a magnetic state.", "slab": "The slab was cut from the bulk crystal, with 4 Al–O₃–Al layers, of which the lowest is held. Its back is bare and relaxed. Its cell has 56 Al and 84 O, and one adsorbate on one side, which is 0.73 per nm².", "search": "The learned potential PET-MAD with D3 proposed poses from 80 starts and 24 further moves. DFT took a few steps in 10 trials, starting with 0 or 2 unpaired electrons, and went on to relax 4. The search was for the whole molecule, and didn't look for its reactions, whose products may lie much lower. Starts were put in contact, so a barrier may lie between the gas and a structure here.", "known_errors": "Against 25 measured energies of small molecules on bare MgO, TiO₂ and ZnO, r²SCAN+rVV10 passed our check. It missed them by 0.12 eV on average (20% of their mean), always binding too strongly, and changes between like cases by 0.08 eV (23%). The other methods' errors in the energies were 9% in rev-vdW-DF2, 17% in RPBE-D3, 24% in HSE06-D3 and 19% in ωB97M-V. None of those adsorbates was a radical or a reactive fragment, so this case counts as unchecked. In 76 adsorptions of molecules on silicon and, less often, its oxide and nitride, mostly weak ones, the mean differences from our values corrected to CCSD(T) were 8% (0.05 eV) for r²SCAN+rVV10, 10% for rev-vdW-DF2, 12% for ωB97M-V, 15% for RPBE-D3 and 17% for HSE06-D3. In 70 random cases, two searches that were at least as thorough as this one differed by over 0.05 eV in five (by up to 1.2 eV, or about 50%), and in a sixth only one of them found a minimum with the molecule whole. So a lower structure is missed in a few per cent or more. In 25 cases, 1.3 to 2 times the area moved the energy by 0.02 eV on average (1%), and 0.19 at most. In 27 cases on nine crystalline faces, a slab half as thick again moved it by 0.01 eV on average (1%) and 0.08 at most, but on rutile TiO₂(110) the thickness moved it by up to 0.3 eV (12%).", "adsorption_energy_eV": {"r²SCAN+rVV10": -1.64, "rev-vdW-DF2": -1.91, "RPBE-D3": -1.67, "HSE06-D3": -1.6, "ωB97M-V": -1.68}, "agreement": "The 5 functionals agree on the sign. They span 0.31 eV, or 19% of r²SCAN+rVV10's value.", "in_r²SCAN+rVV10": {"geometry": {"about": "A bond here is a distance within 0.4 Å of the sum of two covalent radii, or 0.3 Å with H.", "binding": "Its N is bonded to 1 Al and 1 O of the surface. It donates 1 hydrogen bond.", "bonds_to_the_surface": {"adsorbate N to surface Al (which had bonds to 3 O)": {"ang": [1.86], "bond_index_ICOBI": [0.65]}, "adsorbate N to surface O (which had bonds to 3 Al)": {"ang": [1.57], "bond_index_ICOBI": [0.89]}}, "hydrogen_bonds_ang": [{"adsorbate N–H···O": 2.29}], "height_of_its_lowest_N_over_the_outermost_Al_and_O_ang": 1.46, "its_most_changed_bonds_free_and_adsorbed_ang": {"N–H": [[1.04, 1.023]]}, "largest_move_in_the_slab_but_for_H_ang": {"Al": 0.4}, "shortest_distance_to_its_periodic_images_ang": 11.67}, "parts_of_the_energy_eV": {"straining_the_slab": 0.73, "straining_the_adsorbate": 0.01, "joining_the_two_in_those_shapes": -2.38}, "rVV10's_term_within_the_whole_eV": -0.12, "bader_charges_e": {"net_on_the_adsorbate's_atoms": -0.49, "at_its_closest_bonds_before_and_after": {"surface Al (which had bonds to 3 O)": [2.55, 2.55], "adsorbate N": [-0.32, -0.87], "surface O (which had bonds to 3 Al)": [-1.71, -1.25]}}, "dipole_of_the_free_adsorbate_debye": 1.52, "shift_of_the_vacuum_level_on_adsorption_eV": 0.08, "moments_muB": {"free_adsorbate": 2.0, "clean_slab": 0.0, "slab_with_the_adsorbate": 0.0, "of_which_on_the_adsorbate_by_hirshfeld": 0.0}, "vibrations": {"about": "Harmonic and unscaled. The slab is fixed but for atoms bonded to the adsorbate (unless 6.5 or more times as heavy as their partner), so some modes are partly the slab's. The zero-point change is with all of it fixed. The adsorbed list has only modes with over 12% of their kinetic energy on the adsorbate. Modes against the surface are rough, and those under 100 cm⁻¹ aren't listed.", "free_per_cm": [3262], "adsorbed_per_cm": [3417, 1321, 849, 765, 700, 567, 330, 293, 267, 226], "change_of_zero_point_energy_on_adsorption_eV": 0.21}, "other_relaxed_structures": [{"binding": "Its N is bonded to 1 Al and 1 O of the surface.", "closest_bonds": ["adsorbate N to surface Al (which had bonds to 3 O), 1.86 Å", "adsorbate N to surface O (which had bonds to 3 Al), 1.58 Å"], "energy_from_the_same_zero_eV": -1.54}], "structure": {"about": "In Å, from the slab's nearest atom, with z along the outward normal.", "cell_ang": [[12.576, 0.0, 0.0], [-6.288, 10.891, 0.0], [0.0, 0.0, 24.0]], "adsorbate": ["N 0.07 -0.13 1.57", "H 0.98 0.31 1.72"], "nearest_atoms_of_the_slab": ["O 0.00 0.00 0.00", "Al 0.28 -1.70 0.59", "O 2.55 0.44 0.05", "O 0.94 2.44 0.04", "Al 1.20 1.00 -1.16", "Al -1.57 0.46 -0.84", "O 1.81 -2.21 0.05", "O -1.01 -2.68 0.07", "O -2.65 -0.64 0.06", "O -1.92 1.98 0.05", "Al 2.93 -1.10 -0.80", "Al 3.86 1.50 0.16", "Al -0.63 3.05 0.22"]}}, "orbital_levels_from_the_vacuum_eV": {"about": "A thin slab's edges differ from a thick crystal's, and may be those of either face. An empty level within 1.2 eV of the vacuum is left out.", "r²SCAN+rVV10": {"clean_slab_over_the_whole_zone": {"highest_filled": -6.63, "lowest_empty": -1.29}, "free_adsorbate": {"highest_filled": -8.48, "lowest_empty": -3.37}, "with_the_adsorbate_on_the_mesh": {"highest_filled": -5.89, "lowest_empty": -1.36, "shares_of_those_on_the_adsorbate": [0.7, 0.05]}}, "HSE06": {"clean_slab_over_the_whole_zone": {"highest_filled": -7.37}, "free_adsorbate": {"highest_filled": -9.35, "lowest_empty": -2.98}, "with_the_adsorbate_on_the_mesh": {"highest_filled": -6.67, "lowest_empty": -1.26, "shares_of_those_on_the_adsorbate": [0.7, 0.05]}}}, "runs_below": "They are those on the slab with its adsorbate, and any that ran out of memory. The references' had like inputs, and are left out with their warnings. The first steps were stopped after six on purpose, which the DFT code can call a failure.", "run_times": ["search for poses with the learned potential PET-MAD-S 1.6.0 and D3 (142 atoms): 459 s on 16 vCPUs (Intel Xeon).", "r²SCAN+rVV10 first steps from several poses in the DFT code, 3 runs (142 atoms): 125 to 583 s each on 8 vCPUs (AMD EPYC).", "r²SCAN+rVV10 relaxation, 3 runs (142 atoms): 52 to 78 s each on 8 vCPUs (AMD EPYC).", "r²SCAN+rVV10 forces at displaced structures, for vibrations, in the DFT code (142 atoms): 591 s on 8 vCPUs (AMD EPYC).", "r²SCAN+rVV10 single point, 2 runs (142 atoms): 254 to 412 s each on 8 vCPUs (Intel Xeon).", "rev-vdW-DF2 and RPBE single points (142 atoms): 51 s on 8 vCPUs (AMD EPYC).", "HSE06 single point (142 atoms): 11 s on one H200.", "ωB97M-V single point (142 atoms): 19 s on one H200."]}